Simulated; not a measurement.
{"film": "amorphous In–Zn oxide (In:Zn = 1:3)", "defect": "an oxygen vacancy", "method": "Plane-wave PAW DFT in VASP 6.6.1, with the potentials In_d, Ga_d_GW, Zn, O and H, at 450 eV, in a periodic amorphous cell of about 72 metal atoms, made self-consistent at the one k-point (¼, ¼, ¼). Each run begins with a rough one in PBEsol, which in a charged cell gives a BRMIX warning, as it starts from neutral atoms. Every run is a single point at a structure that r²SCAN relaxed in our DFT code, in a cell that a learned potential had quenched. A defect's structure is a minimum from a search about one site. It needn't be the lowest there, nor its charge the stable one. The cell has one defect for about 100 O, and a uniform background cancels any charge. Its O are matched to the perfect film's by the least movement, which also names any vacant site, and a distance from the defect is from the nearest of that site and its H. r²SCAN and LAK are meta-GGAs, and HSE06 is a screened hybrid. A quadrupole coupling, as NMR sees it, is C_Q = eQV_zz/h, where V_zz is the largest principal value in size of the electric field gradient at the nucleus, with the atoms at rest and no spin. η is that tensor's asymmetry, from 0 to 1, and near 1 the sign of C_Q means little. Q is 2.85783 for ²H, −25.58 for ¹⁷O, 772 for ¹¹⁵In, 107 for ⁷¹Ga and 122 for ⁶⁷Zn, in mb (Pyykkö, Mol. Phys. 116, 1328, 2018), the last good to 8%. The cores are frozen, so their polarisation is left out. The atoms described are any H, any hydroxyl's O, the nearest metal to any H on metal and, where electrons are trapped, the nearby metal or pair of metals whose spheres gain most s electrons in r²SCAN. Beside an H, those must also match the metals that hold the electrons in our DFT code. If that leaves no O or no metal, the most changed one is added, which is that within 4 Å whose 1s level the defect moves most, up or down. In, Ga and Zn count as bonded to O within 2.65, 2.35 and 2.5 Å, and to H within 2.45, 2.2 and 2.25, and H to O within 1.3.", "film's_making": "The film is modelled by 7 cubic, periodic and stoichiometric cells of 153 atoms, with no surface and no hydrogen of their own. A learned potential cooled each from a melt, at 30 K/ps from 1,900 to 700 K, at no pressure. Most compositions were cooled more slowly, but those like this one then tend to crystallise. 3 more of this film's cells were dropped for beginning to crystallise. r²SCAN relaxed the cells to zero pressure, though a cube keeps a shear stress of about 1 GPa, and aged them: it put a vacancy (neutral, and +2) or a proton at each O, or a hydride beside each metal atom, relaxed, undid that and relaxed again, and kept any form that was over 0.04 eV lower with no O–O or metal–metal bond. A wider search can still find lower ones. A sputtered or ALD film isn't made so, and its structure may differ.", "known_errors": "Against PySCF's r²SCAN with all electrons in 11 small molecules, the gradients at In, Ga and Zn were on average 10 to 12% too small with the usual potentials, and 2 to 4% with semicore ones, which free the next s and p shells. With either they were about 4% too small at O, and 3% too large at H. In four cells of amorphous InGaZnO₄, semicore potentials raised In's by 10%, Ga's by 9% and Zn's by 4%. No value here is corrected for that. In five defects' cells with the usual potentials, a cutoff of 600 eV or four k-points moved an element's in r²SCAN by under 1% on average. No larger cell was tried, and no second code has repeated a film.", "lab_check": "Against seven measured couplings of Zn, Ga and O in crystalline oxides and hydroxides, r²SCAN's median miss was 20%, which misses our bar of 15%, LAK's 20% and HSE06's 18%. r²SCAN's were 20 to 26% too small at three Ga, 43% at the one Zn, and up to 17% too large at three O. With semicore potentials, which we tried afterwards, its median miss was 18%. We found none at In or H, or in a film.", "series": "Quadrupole couplings: oxygen vacancies in amorphous In–Zn oxide (In:Zn = 1:3)", "cell": {"name": "cell 6, site 146", "atoms_with_no_defect": "In18 Zn54 O81", "side_Å": 12.46, "film's_density_g/cm³": 6.03}, "charge": "+2", "metals_about_the_vacant_site_in_the_perfect_film": "In2Zn2", "atoms_within_4_Å_of_the_defect_or_described_below,_by_their_numbers_in_this_cell,_xyz_in_Å": "the vacant site: 0.00 0.00 0.00; O 82: 0.91 0.76 1.64; Zn 70: -0.95 -2.01 0.47; O 127: 2.05 -0.76 -0.94; Zn 67: 2.07 -0.79 0.96; In 8: 0.98 0.50 -2.19; In 5: -1.15 0.83 2.16; O 94: -1.02 -1.24 2.16; O 136: -1.07 1.01 -2.32; O 113: -2.47 1.41 0.49; Zn 19: 1.40 2.42 0.86; O 141: 1.50 2.32 -1.18; O 95: -2.54 -1.61 -0.46; O 131: 0.06 -1.52 -2.74; Zn 21: 1.23 -2.52 -1.52; O 122: 0.27 -3.29 0.01; In 10: -2.03 -1.06 -2.47; Zn 53: -3.60 -0.19 0.47", "about_this_form": ["A wider search in r²SCAN has since found a lower form at this site and charge."], "nuclei": [{"nucleus": "¹⁷O of atom 127", "is": "the most changed O within 4 Å", "neighbours_(and_how_many_O_each_metal_has)": "Zn at 1.90 Å (4 O), Zn at 2.02 Å (4 O), Zn at 2.04 Å (4 O), In at 2.07 Å (5 O)", "from_the_defect_Å": 2.38, "in_the_perfect_film": "Zn at 1.92 Å (4 O), Zn at 1.95 Å (4 O), Zn at 2.02 Å (4 O), In at 2.15 Å (6 O)", "moved_from_there_Å": 0.27, "in_the_perfect_film_in_r²SCAN": {"C_Q_MHz": 0.73, "η": 0.66}, "C_Q_MHz": {"r²SCAN": -2.05, "LAK": -1.91, "HSE06": -2.24}, "η": {"r²SCAN": 0.47, "LAK": 0.51, "HSE06": 0.42}}, {"nucleus": "⁶⁷Zn of atom 70", "is": "the most changed metal within 4 Å", "neighbours": "O at 1.83, 1.85 and 1.88 Å; nearest metal Zn at 2.79 Å", "from_the_defect_Å": 2.27, "in_the_perfect_film": "O at 1.88, 1.94, 1.95 and 1.96 Å; nearest metal Zn at 2.90 Å", "moved_from_there_Å": 0.31, "in_the_perfect_film_in_r²SCAN": {"C_Q_MHz": -14.6, "η": 0.93}, "C_Q_MHz": {"r²SCAN": 63.2, "LAK": 64.1, "HSE06": 63.8}, "η": {"r²SCAN": 0.17, "LAK": 0.17, "HSE06": 0.19}}], "other_atoms_within_4_Å": {"columns": "the atom (and its neighbours), its distance from the defect in Å, C_Q in MHz in the perfect film in r²SCAN, the same here in r²SCAN, LAK and HSE06, and η here in r²SCAN", "rows": ["O 82 (InZn3) 2.02 2.15 1.81 1.65 1.96 0.63", "Zn 67 (4 O) 2.41 48.3 36.6 37.4 36.9 0.65", "In 8 (5 O, was 6 O) 2.45 -128 -214 -212 -226 0.85", "In 5 (5 O) 2.58 228 -274 -273 -289 0.45", "O 94 (InZn3) 2.70 2.08 1.89 1.81 1.97 0.70", "O 136 (In4) 2.75 2.22 2.45 2.26 2.60 0.84", "O 113 (In3Zn) 2.89 2.92 3.27 2.99 3.50 0.18", "Zn 19 (4 O) 2.93 23.6 -19.5 -19.7 -20.4 0.94", "O 141 (In3Zn) 3.01 2.26 2.46 2.35 2.61 0.30", "O 95 (InZn3) 3.04 -2.64 -2.26 2.14 -2.39 0.99", "O 131 (In2Zn2) 3.13 2.43 1.85 1.70 1.97 0.39", "Zn 21 (4 O) 3.19 12.1 -15.9 -16.1 -16.7 0.93", "O 122 (Zn4) 3.30 1.93 2.41 2.29 2.49 0.66", "In 10 (5 O) 3.36 119 178 176 189 0.67", "Zn 53 (4 O) 3.64 -9.0 11.7 11.9 12.1 0.70"]}, "run_times": ["r²SCAN ground state, with core levels and field gradients, in VASP, 2 runs (152 to 153 atoms): 483 to 536 s each on 16 vCPUs (Intel Xeon).", "LAK ground state, with core levels and field gradients, in VASP (152 atoms): 970 s on 16 vCPUs (AMD EPYC).", "HSE06 ground state, with core levels and field gradients, in VASP (152 atoms): 2,832 s on 16 vCPUs (AMD EPYC)."]}